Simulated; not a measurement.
{"formula": "Ca3BiN", "space_group": "Pm-3m", "property": "point defect", "of": {"defect": "Li on Ca's site"}, "method": {"name": "r²SCAN supercell at one k-point, searched from several starting structures in PBEsol, corrected for its size, and set against HSE06's band edges", "program": "VASP 6.6.1, with our DFT code for the band edges and the permittivity, and pydefect 0.10.1 for the correction", "known_error": "Twenty-four acceptors' levels were 0.26 eV from measured ones on average, and mostly too deep; formation energies were 0.5 eV off for Schottky and Frenkel pairs, nearly all in halides, and a like calculation of neutral oxygen vacancies was 0.8 eV off."}, "notes": ["Charges from +1 to −1 were calculated, in a supercell of 50 atoms whose images lie 10.9 Å apart. There, at one mean-value k-point, away from Γ, VASP relaxed eleven defect structures with PBEsol, and then, with r²SCAN, the best at each charge that the defect held. A relaxation stops, often at its first step in the second functional, once it is predicted to gain under 4 meV more in the first or 8 meV in the second, and that gain is counted. One that runs out of steps may have up to 50 meV left. The size correction (after Kumagai and Oba) uses a static permittivity of 24.", "The band edges are HSE06's, by our DFT code, 1.1 eV apart. Aligned by the mean electrostatic potential, HSE06's valence-band top lies 0.25 eV below r²SCAN's, and its conduction-band bottom 0.10 eV above r²SCAN's, whose gap is 0.70 eV with the supercell's settings. These values leave out spin–orbit coupling, which narrows the ground state's gap by 0.34 eV. Unless it is said below, a deep level stays put while those edges move, so its depth changes by that edge's shift.", "Only the nearest neighbours are listed, so longer bonds may be left out.", "The remaining notes are on the crystal's structure and ground state.", "The ground state's two gaps alone don't show whether spin–orbit coupling has inverted the bands.", "Without spin–orbit coupling, the gap in r²SCAN of a compound of Pb, Bi or Po can be far wider than the real one, as it is in PbTe and Bi₂Te₃.", "With spin–orbit coupling a gap in r²SCAN is usually too narrow, unless the bands are inverted, so it needn't be nearer the real one than the gap without."], "caution": "Some of these results are doubtful; see the notes after them.", "values": {"stable_charges": null, "transition_levels": null, "formation_energy_with_fermi_level_at_valence_band_top_eV": null, "formation_energy_with_fermi_level_in_mid_gap_eV": null}, "structure": {"cell": {"a": 4.885}, "sites": [["Ca", "3c", 0, 0.5, 0.5], ["Bi", "1a", 0, 0, 0], ["N", "1b", 0.5, 0.5, 0.5]], "relaxed_in": "r²SCAN", "starting_structure": "a measured one from the Crystallography Open Database"}, "ground_state": {"method": "r²SCAN", "program": "our DFT code", "energy_above_hull_meV_per_atom": 0, "magnetic_order": "none"}, "notes_on_the_results": {"notes": ["The defect's levels aren't settled, since the perfect crystal itself may gain by the distortion that the defect sets off.", "What follows is what came out all the same, and none of it is settled. As the Fermi level rises through the gap, the defect's charge goes from 0 to −1. (0/−1) is shallow: no deeper state of its hole was found, and a hydrogen-like model with a calculated band mass of 0.27 free-electron masses binds it by under 0.01 eV.", "At a charge of −1, it has 2 N at 2.44 to 2.52 Å and 4 Bi at 3.48 Å, where Ca had 2 N at 2.44 Å and 4 Bi at 3.45 Å.", "Formation energy, not settled: 0.42 eV with the Fermi level in mid-gap (0.94 eV at the valence-band top and −0.11 eV at the conduction-band bottom), under the conditions of growth that favour the defect most, with chemical potentials, counted from the elements at 0 K, of −0.25 eV for Li and −1.10 eV for Ca, in equilibrium with N₂ gas at 1000 K and 1 bar and solid Li₃Bi from the Materials Project. Where the energy is below zero, the defect would form until it had moved the Fermi level."]}, "run_times": {"this_property": ["Our DFT code, HSE06 single point (5 atoms, 128 k-points): 8 s on 16 vCPUs (AMD EPYC).", "Our DFT code, r²SCAN single point with band energies (5 atoms, 256 k-points, bands at 4 k-points): 8 s on 4 vCPUs (Intel Xeon).", "Our DFT code, r²SCAN DFPT Γ-point phonons, permittivity and Born charges with their ground state (5 atoms, 500 k-points, 2,916-point k-mesh for the density and further k-points of its own for the field's response): 59 s on 4 vCPUs (AMD EPYC 9R45).", "pydefect, finite-size charge corrections, 10 runs: 2 to 3 s each on 4 vCPUs, summing to 22 s.", "Its runs, timed or not, include those on the perfect crystal, and any on an element, but not those behind its hull of competing phases."]}}